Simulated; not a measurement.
{"formula": "Ag5InSn2", "space_group": "I4/mmm", "property": "orbital make-up of the electronic states", "method": {"name": "r²SCAN, with Löwdin's projections of the states", "program": "our DFT code", "known_error": "In our tests on 61 crystals, our DFT code and VASP agreed within 0.05 eV on a centre and 1 point on a share nine times in ten, but another choice of orbitals often changes a share by 10 to 60% of itself, and typically moves a centre by 0.1 eV, or by 0.3 for an early metal's d and 0.7 for a metal's p."}, "notes": ["Our DFT code projects the states on free atoms' orbitals, made orthogonal by Löwdin's method, and our own script averages over energy, so counts and shares are approximate.", "A shell's centre is the mean energy of the middle 80% of its filled states, over all its element's atoms, and its marks are the means around their 10% and 90% points. Its count includes its share of the bonds, so a formally empty shell has one too.", "Energies are from the Fermi level, and states are counted down to −12 eV, or −17 for In 5s, In 5p, Sn 5s and Sn 5p. A shell may have gaps between its marks, so its centre is a mean and needn't be a level. Weight in a distant band can pull a mark far out, and the centre too.", "Densities of states are of both spins, and are converged to about 5%, except beside narrow peaks and in dips. Those at the Fermi level are averaged over about 0.1 eV, so beside a steep edge they take in its tail.", "The rest of the states lies in shells that aren't named, such as most elements' outer s, or in no orbital, as between the atoms. Most metals' empty p shells aren't projected on, so their neighbours' counts and shares take in part of that weight.", "These states are calculated without spin–orbit coupling, which would split In 5p and Sn 5p.", "The remaining notes are on the crystal's structure and ground state.", "r²SCAN puts grey tin, the reference for Sn, about 0.1 eV per atom too far below white tin, the metal (against the real difference in Mehl et al., arXiv:2010.07168). So a metal's formation energy can be about 0.1 eV too high for each Sn atom, as our fit to measured intermetallics also finds, with a wide scatter. That changes its energy above the hull only where elemental Sn is a competing phase."], "structure": {"cell": {"a": 6.091, "c": 8.57}, "sites": [["Ag", "2a", 0, 0, 0], ["Ag", "8f", 0.25, 0.25, 0.25], ["In", "2b", 0, 0, 0.5], ["Sn", "4c", 0, 0.5, 0]], "relaxed_in": "r²SCAN", "starting_structure": "a calculated one from the Alexandria database"}, "values": {"filled_shells": {"Ag 4d": {"electrons_per_atom": 9.8, "centre_eV": -5.09, "lower_mark_eV": -6.0, "upper_mark_eV": -4.0}, "In 5s": {"electrons_per_atom": 1.3, "centre_eV": -5.97, "lower_mark_eV": -9.6, "upper_mark_eV": -1.2}, "In 5p": {"electrons_per_atom": 2.3, "centre_eV": -4.13, "lower_mark_eV": -8.8, "upper_mark_eV": -0.8}, "Sn 5s": {"electrons_per_atom": 1.6, "centre_eV": -7.21, "lower_mark_eV": -9.7, "upper_mark_eV": -1.6}, "Sn 5p": {"electrons_per_atom": 3.0, "centre_eV": -3.33, "lower_mark_eV": -6.7, "upper_mark_eV": -0.6}}, "states_at_the_fermi_level_per_eV_per_atom": 0.31, "mean_states_per_eV_per_atom_in_ranges_from_the_fermi_level": {"−1.5 to 0 eV": 0.33, "−0.3 to 0 eV": 0.32, "0 to 0.3 eV": 0.28, "0 to 1.5 eV": 0.3}, "shares_at_the_fermi_level_percent": {"Sn 5p": 40, "In 5p": 12, "Ag 4d": 11, "Sn 5s": 7, "In 5s": 6, "the rest": 24}, "states_at_the_fermi_level_per_eV_per_atom_of_its_element": {"Ag 4d": 0.051, "In 5s": 0.16, "In 5p": 0.3, "Sn 5s": 0.085, "Sn 5p": 0.49}}, "ground_state": {"method": "r²SCAN", "program": "our DFT code", "energy_above_hull_meV_per_atom": 99, "magnetic_order": "none"}, "notes_on_the_results": {"notes": ["Within 1.5 eV of the Fermi level the density of states, per eV and atom and averaged over about 0.1 eV, is highest (0.36) at −0.70 eV. Within 1.5 eV of the Fermi level it is lowest (0.27) at +0.70 eV."]}, "run_times": {"this_property": ["Our DFT code, r²SCAN single point with density of states (8 atoms, 8×8×8 k-mesh, 15×15×15 k-mesh for the density of states): 18 s on 16 vCPUs (AMD EPYC)."]}}